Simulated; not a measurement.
{"formula": "La2Ni4CuB4", "space_group": "C2/m", "property": "plasma frequency and Fermi velocity", "method": {"name": "r²SCAN", "program": "The DFT code and BoltzTraP2 26.3.1", "known_error": "In our tests on 28 metals, its plasma frequencies missed the measured ones by 13% in the median and were mostly too high, most of all in the magnets Fe and FeSn, at 1.7 and 2.6 times the measured."}, "notes": ["BoltzTraP2 interpolated the bands from 400 irreducible k-points. The sums over the Fermi surface are at 300 K, without spin–orbit coupling. The plasma frequency is Drude's, unscreened. All electrons are taken to have one mean free path λ, which isn't calculated. Correlations that make electrons heavier are left out."], "values": {"plasma_frequency_eV": 2.3, "rms_fermi_velocity_1e5_m_per_s": 2.36, "resistivity_times_mean_free_path_1e-16_ohm_m2": 24.5, "lowest_plasma_frequency_eV": 1.97, "highest_plasma_frequency_eV": 2.46, "resistivity_times_mean_free_path_along_best_axis_1e-16_ohm_m2": 21.3, "resistivity_times_mean_free_path_along_worst_axis_1e-16_ohm_m2": 34.5}, "structure": {"cell": {"a": 9.71, "b": 5.224, "c": 6.726, "beta": 124.07}, "sites": [["La", "4i", 0.264, 0, 0.8402], ["Ni", "8j", 0.0803, 0.2554, 0.3766], ["Cu", "2a", 0, 0, 0], ["B", "4i", 0.2243, 0, 0.3458], ["B", "4i", 0.4043, 0, 0.3617]], "relaxed_in": "r²SCAN", "starting_structure": "a calculated one, made by putting other elements into a structure from the Materials Project or the Crystallography Open Database and relaxing it with the learned potential PET-OMat"}, "ground_state": {"method": "r²SCAN", "program": "dft", "energy_above_hull_meV_per_atom": 6, "magnetic_order": "none"}, "notes_on_the_results": {"notes": ["The plasma frequency is 2.46 eV at 6° from c, 2.43 along b and 1.97 at 6° from the normal to the bc plane, with a root mean square of 2.30. On their own k-mesh, these sums have 0.47 states per eV and atom at the Fermi level.", "The resistivity times λ is 21.3 × 10⁻¹⁶ Ω m² at 13° from c, 21.5 along b and 34.5 at 13° from the normal to the bc plane, with a harmonic mean of 24.5."]}, "run_times": {"this_property": ["r²SCAN single point with band energies, 3 runs (11 atoms, 300 k-points): from 12 s (bands at 160 k-points) to 22 s (bands at 320 k-points) on 16 vCPUs (AMD EPYC), summing to 52 s.", "BoltzTraP2, band interpolation and Boltzmann transport, 2 runs (11 atoms, 4 bands): 3 s (160 irreducible k-points) and 3 s (400 irreducible k-points) on 4 vCPUs (AMD EPYC).", "Together these used 14 vCPU-minutes."]}}